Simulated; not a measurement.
{"formula": "SrCoNiSi2", "space_group": "I-4m2", "property": "electric field gradients and quadrupole couplings", "method": {"name": "r²SCAN", "program": "our DFT code", "known_error": "In our tests on 74 crystals, none a known magnet or with a U, 83 quadrupole couplings lay typically 10% from the measured ones, but small ones can be far off, and in four salts with nearly degenerate d orbitals Fe's Mössbauer splittings were mostly 1.6 to 3 times too large."}, "notes": ["The gradients are for atoms at rest. Vzz is the tensor's principal value of largest size. A coupling is the size of eQVzz/h, for the isotope's tabulated quadrupole moment Q (Stone, IAEA, INDC(NDS)-0833, 2021).", "The gradient at Ni is less sure than the known error says. In our repeats of gradients over 0.3 × 10²¹ V/m² that passed our other checks, our DFT code's and VASP's sizes differed by over a quarter at 17 of 48 sites of Ni and 12 of 44 of Ir, against 4% of all others.", "The gradients are those of the magnetic state, whose order, uneven filling of the orbitals or slight distortion can give a site a gradient or an asymmetry that the structure's symmetry forbids. Where it makes a site's atoms differ, the largest is given. An NQR line leaves out the hyperfine field of that order, which would split it.", "The remaining notes are on the crystal's structure and ground state.", "r²SCAN puts the magnetic metals Cr, Fe and Co too low in energy beside many of their compounds, so one that has been made can seem unstable, most of all where that element is among its competing phases.", "r²SCAN can give a metal moments that are too large, or that the real one lacks, and can choose the wrong order."], "caution": "Some of these results are doubtful; see the notes after them.", "values": {"sites": {"Sr": {"Vzz_1e21_V_per_m2": -3.3, "asymmetry": 0.0, "isotope": "87Sr", "quadrupole_coupling_size_MHz": 24.3, "highest_NQR_line_MHz": 4.06}, "Co": {"Vzz_1e21_V_per_m2": -3.31, "asymmetry": 0.0, "Vzz_axis": "along c", "isotope": "59Co", "quadrupole_coupling_size_MHz": 33.6, "highest_NQR_line_MHz": 7.21}, "Ni": {"Vzz_1e21_V_per_m2": -2.02, "asymmetry": 0.0, "isotope": "61Ni", "quadrupole_coupling_size_MHz": 7.92, "highest_NQR_line_MHz": 3.96}, "Si": {"Vzz_1e21_V_per_m2": 3.82, "asymmetry": 0.18}}}, "structure": {"cell": {"a": 4.015, "c": 10.377}, "sites": [["Sr", "2a", 0, 0, 0], ["Co", "2c", 0, 0.5, 0.25], ["Ni", "2d", 0, 0.5, 0.75], ["Si", "4e", 0, 0, 0.3545]], "relaxed_in": "r²SCAN", "starting_structure": "a calculated one from the Alexandria database"}, "ground_state": {"method": "r²SCAN", "program": "our DFT code", "energy_above_hull_meV_per_atom": 15, "magnetic_order": "antiferromagnetic"}, "notes_on_the_results": {"notes": ["By Löwdin's projections, Co's d orbitals hold 7.94 electrons, and dxy + dx²−y² − (dxz + dyz)/2 − dz² is −0.20, with z along the axis of Vzz. These counts move charge from anions to cations, so they compare only between sites with like neighbours, and to about 0.03 electron. A positive imbalance makes Vzz more positive, but uneven p orbitals, which aren't counted, often outweigh it.", "At Sr, Ni and Si, a coarser mesh of k-points may change the gradient by up to a quarter, or by 0.04 × 10²¹ V/m² where it is small."]}, "run_times": {"this_property": ["Our DFT code, r²SCAN single point with electric field gradients, 2 runs (10 atoms, spin-polarised): 40 s (1,152 k-points) and 53 s (2,400 k-points) on 16 vCPUs (AMD EPYC).", "Our DFT code, r²SCAN single point (10 atoms, 576 k-points, spin-polarised): 36 s on 16 vCPUs (AMD EPYC).", "Together these used 34 vCPU-minutes."]}}